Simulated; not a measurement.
{"formula": "InO(OH)", "space_group": "Pmn2_1", "property": "Pockels effect", "method": {"name": "r²SCAN perturbation theory for χ⁽²⁾, the Raman tensors, the Born charges and the vibrations at Γ, in a clamped cell at 0 K and at low optical frequency", "program": "The DFT code, with our own scripts for combining those by Veithen, Gonze and Ghosez's formula", "known_error": "The error of these figures isn't known, since our tests against measurement counted no such run."}, "notes": ["The groups that contain hydrogen are held in one orientation here. In a real crystal such groups often turn or are disordered, which can average their share of the effect away.", "The remaining notes are on the crystal's structure and ground state.", "The gap in r²SCAN is typically 20 to 30% too narrow, by our tests."], "caution": "Some of these results are doubtful; see the notes after them.", "structure": {"cell": {"a": 3.294, "b": 4.604, "c": 5.294}, "sites": [["In", "2a", 0, 0.2261, 0], ["O", "2a", 0, 0.0217, 0.3614], ["O", "2a", 0, 0.4842, 0.6377], ["H", "2a", 0, 0.3065, 0.5227]], "relaxed_in": "r²SCAN", "starting_structure": "a measured one from the Crystallography Open Database"}, "values": {"largest_r_pm_per_V": null, "largest_n3r_pm_per_V": null, "largest_n3r_over_the_permittivity_along_the_field_pm_per_V": null}, "ground_state": {"method": "r²SCAN", "program": "dft", "energy_above_hull_meV_per_atom": 0, "magnetic_order": "none"}, "notes_on_the_results": {"notes": ["This run failed a check, so its figures are only in these notes, as calculated, and aren't given as values. Most of the result comes from the ions, and a proton lies in a short hydrogen bond. Harmonic vibrations describe such a bond poorly, since they leave out the proton's zero-point motion and tunnelling.", "The electrons' response keeps r²SCAN's own gap, which is about 2.5 eV on its k-mesh, though a mesh can miss the band edges. The cell is clamped, as above its acoustic resonances, so the part that a piezoelectric strain adds is left out.", "r in pm/V, with its electrons' and its ions' parts in brackets, and x, y and z along a, b and c: r₂₃ = +2.63 (+0.43, +2.20), r₄₂ = +1.76 (+0.43, +1.33), r₃₃ = +1.24 (−0.07, +1.31), r₅₁ = −1.03 (−0.56, −0.46), r₁₃ = −0.29 (−0.56, +0.27), and symmetry gives the rest.", "The largest coefficient for any polarisation of the light and direction of the field is 2.75 pm/V, for light polarised at θ = 61° from z and φ = 90° from x, and a field at θ = 33° from z and φ = 90° from x. The clamped permittivity along that field is 10.8.", "Of that coefficient, taken as positive, the electrons give +0.46 pm/V and the ions +2.29. The ions' largest part comes from the vibration at 276 cm⁻¹ (+1.75 pm/V, with its kinetic energy 80% on O and 20% on In).", "The electrons' refractive index n at low frequency is 1.969 for light polarised along a, 1.952 along b and 1.965 along c. A field E changes the refractive index n by −n³rE/2.", "The product n³r reaches 20.5 pm/V, for about the same light and field as r.", "The ratio of n³r to the clamped permittivity along the field reaches 1.93 pm/V, for light polarised at θ = 65° from z and φ = 90° from x, and a field at θ = 23° from z and φ = 90° from x. There n is 1.954, the clamped permittivity is 10.5, and r is 2.72 pm/V, of which the electrons give +0.44 pm/V and the ions +2.28. The ions' largest part comes from the vibration at 276 cm⁻¹ (+1.98 pm/V, with its kinetic energy 80% on O and 20% on In).", "A proton lies in a short hydrogen bond, which harmonic vibrations describe poorly, so the ions' part is rough."]}, "run_times": {"this_property": ["r²SCAN DFPT Raman tensors and χ⁽²⁾ with their ground state (8 atoms, 175 k-points, 420-point k-mesh for the density and further k-points of its own for the field's response): 54 s on 16 vCPUs (AMD EPYC).", "r²SCAN DFPT Γ-point phonons, permittivity and Born charges with their ground state (8 atoms, 200 k-points, further k-points of its own for the field's response): 20 s on 16 vCPUs (AMD EPYC).", "Together these used 20 vCPU-minutes."]}}